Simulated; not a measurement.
{"formula": "AuZr2O2", "space_group": "I4/mmm", "property": "plasma frequency and Fermi velocity", "method": {"name": "r²SCAN", "program": "The DFT code and BoltzTraP2 26.3.1", "known_error": "In our tests on 28 metals, its plasma frequencies missed the measured ones by 13% in the median and were mostly too high, most of all in the magnets Fe and FeSn, at 1.7 and 2.6 times the measured."}, "notes": ["BoltzTraP2 interpolated the bands from 625 irreducible k-points. The sums over the Fermi surface are at 300 K, without spin–orbit coupling. The plasma frequency is Drude's, unscreened. All electrons are taken to have one mean free path λ, which isn't calculated. Correlations that make electrons heavier are left out."], "values": {"plasma_frequency_eV": 4.12, "rms_fermi_velocity_1e5_m_per_s": 4.8, "resistivity_times_mean_free_path_1e-16_ohm_m2": 14.6, "lowest_plasma_frequency_eV": 2.54, "highest_plasma_frequency_eV": 4.71, "resistivity_times_mean_free_path_along_best_axis_1e-16_ohm_m2": 11.4, "resistivity_times_mean_free_path_along_worst_axis_1e-16_ohm_m2": 33.7}, "structure": {"cell": {"a": 3.752, "c": 10.575}, "sites": [["Au", "2a", 0, 0, 0], ["Zr", "4e", 0, 0, 0.3519], ["O", "4d", 0, 0.5, 0.25]], "relaxed_in": "r²SCAN", "starting_structure": "a calculated one from the Alexandria database"}, "ground_state": {"method": "r²SCAN", "program": "dft", "energy_above_hull_meV_per_atom": 117, "magnetic_order": "none"}, "notes_on_the_results": {"notes": ["The plasma frequency is 4.71 eV in the ab plane and 2.54 along c, with a root mean square of 4.12. On their own k-mesh, these sums have 0.42 states per eV and atom at the Fermi level.", "The resistivity times λ is 11.4 × 10⁻¹⁶ Ω m² in the ab plane and 33.7 along c, with a harmonic mean of 14.6."]}, "run_times": {"this_property": ["r²SCAN single point with band energies, 4 runs (5 atoms, 576 k-points): from 10 s (bands at 100 k-points) to 15 s (bands at 320 k-points) on 4 vCPUs (AMD EPYC), summing to 49 s.", "r²SCAN single point with band energies (5 atoms, 576 k-points, bands at 625 k-points): 6 s on 16 vCPUs (AMD EPYC).", "BoltzTraP2, band interpolation and Boltzmann transport, 3 runs (5 atoms, 4 bands): from 4 s (100 irreducible k-points) to 6 s (625 irreducible k-points) on 4 vCPUs (Intel Xeon), summing to 14 s.", "Together these used 5.8 vCPU-minutes."]}}